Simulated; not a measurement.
{"material": "amorphous Al₂Hf₂O₇ on monolayer MoS₂", "family": "amorphous insulators on monolayer channels", "design": {"channel": "MoS2", "host": "Hf", "guest": "Al", "share": 0.5, "nitrogen": 0}, "what": "one periodic stack of amorphous Al₂Hf₂O₇ and monolayer MoS₂, with two interfaces", "formula": "Al22Hf22Mo12H8O81S24", "method": "A stack is periodic, with one perfect trigonal prismatic sheet of 12 formula units between the two faces of a film of the insulator. The film was melted and quenched alone by the learned potential PET-MAD, with every mass set to 25 u, and four hydrogens on each face, which extra anions balance (two H₂O in an oxide). Restraints kept it within 21 Å, the anions apart, and each hydrogen on an anion near its face. That potential, with D3's dispersion, laid the sheet on the film and set the stack's height. Then r²SCAN+rVV10 relaxed its atoms for up to about eight steps at Γ, and r²SCAN at one other k-point lined up the sheet and the film's middle by the potentials at their atoms. The insulator's edges are medians over 6 cells of the glass alone, which PET-MAD quenched and r²SCAN relaxed. They are from PBE0 with 1/ε∞ of exact exchange, in one snapshot of PET-MAD's zero-point and 300 K vibrations. The sheet is cut from the 2H crystal, as r²SCAN+rVV10 relaxes that. Its edges are the free sheet's in HSE06, each moved as spin–orbit coupling moves r²SCAN's. The code is our DFT code, but for the crystal, the spin–orbit shifts and the glass's ε∞, which are VASP's.", "check_against_measurements": {"summary": "This method failed its check, against 20 barriers for holes by photoemission on MoS₂ and WS₂ of one or more layers. A change of insulator was 1.31 eV off (root mean square), where 0.5 was allowed and predicting no change gives 1.28. The values were 1.0 eV off, and the worst, one each of TiO₂ and ZnO, 2.5 eV. Three changes of channel on silica were 0.95 eV off, against 0.57. Six conduction edges by internal photoemission were from 0.4 eV too low to 1.4 eV too high. These figures are from before hydrogen was tethered to the anions in the melt. The channel's gap, which the barrier for electrons subtracts, is unchecked, as are the density, the permittivity and the bonds.", "properties": {}}, "caveats": ["The barriers rest on the dipoles of the film's faces, which the potential and the assumed amount of hydrogen set, and the standard errors leave that out. The potential feels no long-range field, and nothing keeps a film unpolarised. So a stack's barriers are for the film's middle, between faces whose own can differ by 2 eV. An insulator that is grown on a sheet may meet it quite differently, and its screening of the sheet's gap isn't included.", "A stack has a gap if r²SCAN gives it over 0.3 eV at its one k-point. The others are averaged in, and the mean is unsound if they are the majority.", "By our own rule, a cell is partly crystallised if its cations' strongest Bragg peak is over half a perfect crystal's. Glassy ones have 0.15 to 0.4 of it, and some lie between.", "The hybrid's gaps of these glasses can miss those of real films by about 2 eV either way. Silica's is 9.9 eV against a measured 8.9 (Afanas'ev and Stesmans, 2000).", "The quick quench leaves defects in some films, such as molecules of water, or silicon with under four anions."], "against_photoemission": "This very pair wasn't compared. In the check's Al₀.₅₇Hf₀.₄₃O₁.₇₂ on multilayer MoS₂, the barrier for holes is 0.18 eV below one group's measured value. This design may miss by another amount.", "this_stack": {"electron_barrier_ev": 2.639, "hole_barrier_ev": 1.915, "r2scan_gap_at_one_k_point_ev": 2.143}, "mean_of_all_stacks": {"electron_barrier_ev": 2.344, "hole_barrier_ev": 2.21, "percent_with_a_gap": 100.0}, "partly_crystallised": false, "strongest_bragg_peak_of_the_cations": 0.264, "closest_pair_across_without_hydrogen": {"atoms": "S–O", "angstrom": 3.25}, "hydrogens_on_no_anion": 0, "oxygens_with_two_or_more_hydrogens": 0, "quench_ps": 14.4, "structure_from_learned_potential": {"lattice_angstrom": [[11.0, 0.0, 0.0], [-5.5, 9.526, 0.0], [0.0, 0.0, 25.44]], "sites_fractional": [["Mo", 0.1597, 0.6649, 0.057], ["S", 0.8249, 0.3298, 0.998], ["S", 0.8262, 0.3333, 0.1197], ["Mo", 0.3254, 0.9988, 0.058], ["S", 0.9914, 0.6645, 0.9963], ["S", 0.9927, 0.6667, 0.1165], ["Mo", 0.1595, 0.1651, 0.0582], ["S", 0.825, 0.8325, 0.9964], ["S", 0.8252, 0.8305, 0.1186], ["Mo", 0.3252, 0.4979, 0.0577], ["S", 0.9924, 0.1651, 0.9974], ["S", 0.9929, 0.1653, 0.1195], ["Mo", 0.4917, 0.8313, 0.0582], ["S", 0.158, 0.4967, 0.9965], ["S", 0.1597, 0.4998, 0.1188], ["Mo", 0.492, 0.3319, 0.0581], ["S", 0.1602, 0.9998, 0.9965], ["S", 0.1587, 0.9981, 0.1189], ["Mo", 0.6586, 0.6648, 0.0574], ["S", 0.3257, 0.3314, 0.9968], ["S", 0.3257, 0.3326, 0.1191], ["Mo", 0.8259, 0.9982, 0.0586], ["S", 0.4917, 0.6651, 0.9966], ["S", 0.4921, 0.6645, 0.1188], ["Mo", 0.6586, 0.1657, 0.0592], ["S", 0.3266, 0.833, 0.9964], ["S", 0.3247, 0.8316, 0.1189], ["Mo", 0.8243, 0.4975, 0.0576], ["S", 0.4931, 0.1656, 0.9974], ["S", 0.491, 0.1654, 0.1198], ["Mo", 0.9925, 0.8335, 0.057], ["S", 0.6581, 0.4978, 0.9965], ["S", 0.6588, 0.4993, 0.1189], ["Mo", 0.9924, 0.3317, 0.0585], ["S", 0.6594, 0.0003, 0.9985], ["S", 0.6583, 0.998, 0.1199], ["O", 0.9762, 0.5401, 0.5625], ["O", 0.2266, 0.9104, 0.7571], ["O", 0.2977, 0.6626, 0.8659], ["O", 0.9421, 0.367, 0.2905], ["O", 0.9912, 0.6224, 0.2352], ["O", 0.9871, 0.4552, 0.4115], ["O", 0.1558, 0.3279, 0.5852], ["Al", 0.405, 0.0365, 0.7669], ["Al", 0.8263, 0.5826, 0.7375], ["O", 0.1007, 0.3692, 0.697], ["Hf", 0.0337, 0.7637, 0.2895], ["O", 0.9918, 0.0843, 0.531], ["O", 0.8786, 0.4952, 0.683], ["O", 0.2475, 0.5927, 0.4479], ["Hf", 0.9452, 0.1395, 0.5944], ["O", 0.7306, 0.4453, 0.7886], ["Al", 0.8377, 0.1909, 0.7525], ["Al", 0.8031, 0.3279, 0.6499], ["O", 0.5224, 0.0746, 0.535], ["O", 0.8624, 0.4195, 0.8789], ["O", 0.7871, 0.0225, 0.2806], ["Hf", 0.5697, 0.9292, 0.8164], ["O", 0.1084, 0.854, 0.3725], ["O", 0.5577, 0.062, 0.4176], ["Hf", 0.3142, 0.3205, 0.5499], ["O", 0.5139, 0.7897, 0.5668], ["O", 0.7285, 0.2796, 0.465], ["O", 0.5258, 0.9892, 0.7419], ["O", 0.9001, 0.9561, 0.63], ["Al", 0.9158, 0.0578, 0.4704], ["Hf", 0.3452, 0.7666, 0.617], ["Al", 0.6271, 0.4869, 0.6349], ["O", 0.6472, 0.3139, 0.6276], ["Al", 0.1929, 0.9731, 0.6986], ["Al", 0.5031, 0.8793, 0.4105], ["Al", 0.2158, 0.1141, 0.442], ["O", 0.4126, 0.7152, 0.6804], ["O", 0.5799, 0.5548, 0.4062], ["O", 0.0079, 0.8245, 0.5456], ["Hf", 0.5896, 0.5377, 0.4803], ["O", 0.723, 0.1546, 0.8078], ["Hf", 0.4975, 0.1602, 0.4688], ["Al", 0.8537, 0.9115, 0.2936], ["O", 0.0354, 0.8405, 0.6724], ["O", 0.7367, 0.0195, 0.4747], ["O", 0.6283, 0.4972, 0.7071], ["Hf", 0.7096, 0.799, 0.59], ["Hf", 0.5497, 0.6706, 0.7102], ["O", 0.3497, 0.1379, 0.3967], ["Hf", 0.1616, 0.2731, 0.7428], ["O", 0.845, 0.7444, 0.4249], ["O", 0.7304, 0.7425, 0.5182], ["Hf", 0.9024, 0.4628, 0.4863], ["O", 0.0435, 0.6135, 0.3348], ["O", 0.2726, 0.1221, 0.5752], ["O", 0.4639, 0.3644, 0.6033], ["Al", 0.8908, 0.428, 0.348], ["Hf", 0.1379, 0.681, 0.4045], ["O", 0.2283, 0.6183, 0.7724], ["O", 0.501, 0.9813, 0.6322], ["O", 0.5179, 0.0492, 0.306], ["O", 0.0055, 0.647, 0.7641], ["O", 0.2364, 0.865, 0.5901], ["O", 0.3659, 0.0889, 0.6803], ["O", 0.1842, 0.3479, 0.8132], ["Hf", 0.1327, 0.3767, 0.4363], ["O", 0.224, 0.2684, 0.4695], ["Al", 0.3662, 0.6572, 0.5067], ["O", 0.384, 0.4595, 0.7414], ["O", 0.0245, 0.678, 0.4654], ["Hf", 0.907, 0.9276, 0.7074], ["O", 0.974, 0.019, 0.3429], ["Al", 0.6653, 0.0381, 0.3218], ["O", 0.0708, 0.7299, 0.8735], ["Al", 0.8927, 0.7286, 0.4918], ["O", 0.2743, 0.0225, 0.4841], ["O", 0.0262, 0.3785, 0.5062], ["Hf", 0.3483, 0.5437, 0.8168], ["O", 0.6419, 0.9088, 0.8821], ["Al", 0.9692, 0.8873, 0.3862], ["O", 0.5232, 0.7386, 0.7851], ["O", 0.7706, 0.5408, 0.4982], ["Hf", 0.9889, 0.2121, 0.3208], ["O", 0.2215, 0.9203, 0.2791], ["O", 0.9298, 0.3683, 0.7691], ["O", 0.0772, 0.2138, 0.2541], ["Al", 0.8053, 0.3496, 0.8179], ["O", 0.7388, 0.0088, 0.5773], ["Hf", 0.4564, 0.1424, 0.6113], ["O", 0.3363, 0.8297, 0.3811], ["Hf", 0.0002, 0.6974, 0.6118], ["O", 0.9229, 0.3137, 0.6082], ["O", 0.9421, 0.1926, 0.427], ["O", 0.1433, 0.6476, 0.6518], ["O", 0.692, 0.8878, 0.6936], ["Al", 0.6111, 0.9939, 0.6837], ["Al", 0.7413, 0.6136, 0.3748], ["Al", 0.1883, 0.9534, 0.5444], ["O", 0.768, 0.4771, 0.3604], ["O", 0.9317, 0.103, 0.7503], ["O", 0.6291, 0.8998, 0.3659], ["Al", 0.6001, 0.9572, 0.5268], ["O", 0.0299, 0.0007, 0.4415], ["O", 0.794, 0.6327, 0.6115], ["O", 0.4167, 0.5259, 0.5142], ["O", 0.3935, 0.9327, 0.8277], ["Hf", 0.344, 0.996, 0.3415], ["O", 0.1516, 0.3482, 0.3613], ["O", 0.7913, 0.2043, 0.3562], ["O", 0.8019, 0.7374, 0.7388], ["O", 0.1258, 0.0838, 0.7141], ["Hf", 0.186, 0.7535, 0.8129], ["Al", 0.0804, 0.4491, 0.5712], ["Al", 0.7559, 0.1558, 0.4263], ["O", 0.4866, 0.4872, 0.8381], ["O", 0.9505, 0.881, 0.2438], ["O", 0.4742, 0.824, 0.4763], ["O", 0.4313, 0.2006, 0.7832], ["Hf", 0.0743, 0.5322, 0.7191], ["O", 0.7571, 0.1734, 0.6897], ["O", 0.4871, 0.327, 0.4953], ["O", 0.8371, 0.7545, 0.3263], ["Hf", 0.5272, 0.4002, 0.7786], ["O", 0.2488, 0.6094, 0.5613], ["O", 0.5798, 0.634, 0.6342], ["H", 0.0178, 0.9617, 0.2241], ["H", 0.0389, 0.2123, 0.22], ["H", 0.9966, 0.4412, 0.2657], ["H", 0.9753, 0.6289, 0.1984], ["H", 0.9918, 0.639, 0.8829], ["H", 0.317, 0.6894, 0.9022], ["H", 0.6896, 0.921, 0.9147], ["H", 0.8888, 0.3724, 0.9043]]}, "structure_after_r2scan": {"lattice_angstrom": [[11.0, 0.0, 0.0], [-5.5, 9.526, 0.0], [0.0, 0.0, 25.44]], "sites_fractional": [["Mo", 0.1047, 0.6969, 0.0566], ["S", 0.7698, 0.3627, 0.9957], ["S", 0.7711, 0.3637, 0.1185], ["Mo", 0.2711, 0.0299, 0.057], ["S", 0.9374, 0.6966, 0.9953], ["S", 0.9374, 0.6968, 0.1175], ["Mo", 0.1043, 0.1969, 0.0569], ["S", 0.7713, 0.8633, 0.996], ["S", 0.771, 0.8634, 0.1184], ["Mo", 0.2704, 0.5294, 0.0571], ["S", 0.9371, 0.1965, 0.9955], ["S", 0.9374, 0.1969, 0.1183], ["Mo", 0.4375, 0.864, 0.0574], ["S", 0.1044, 0.5299, 0.9954], ["S", 0.1041, 0.5301, 0.1182], ["Mo", 0.4374, 0.3633, 0.0569], ["S", 0.1047, 0.0303, 0.9956], ["S", 0.1043, 0.0304, 0.1183], ["Mo", 0.6044, 0.6963, 0.057], ["S", 0.2709, 0.3633, 0.9954], ["S", 0.2708, 0.3631, 0.1184], ["Mo", 0.7703, 0.03, 0.0571], ["S", 0.4372, 0.697, 0.9963], ["S", 0.4376, 0.6964, 0.1185], ["Mo", 0.6041, 0.1965, 0.0573], ["S", 0.2716, 0.8638, 0.9955], ["S", 0.2703, 0.8631, 0.1186], ["Mo", 0.7704, 0.5296, 0.0568], ["S", 0.4378, 0.1965, 0.9956], ["S", 0.4374, 0.1967, 0.1185], ["Mo", 0.9379, 0.8638, 0.0569], ["S", 0.6039, 0.5297, 0.9954], ["S", 0.6042, 0.5297, 0.1184], ["Mo", 0.9373, 0.3635, 0.0569], ["S", 0.6038, 0.0302, 0.9957], ["S", 0.6043, 0.0301, 0.1188], ["O", 0.991, 0.5402, 0.5643], ["O", 0.2838, 0.9191, 0.7541], ["O", 0.4146, 0.6752, 0.8682], ["O", 0.9448, 0.3588, 0.2953], ["O", 0.9981, 0.6204, 0.2345], ["O", 0.001, 0.4567, 0.4103], ["O", 0.1738, 0.3306, 0.585], ["Al", 0.4628, 0.0328, 0.7829], ["Al", 0.8377, 0.5668, 0.7338], ["O", 0.1233, 0.3521, 0.7022], ["Hf", 0.0522, 0.7689, 0.2882], ["O", 0.0166, 0.0926, 0.5301], ["O", 0.889, 0.4661, 0.6878], ["O", 0.2604, 0.5937, 0.4479], ["Hf", 0.9661, 0.1388, 0.595], ["O", 0.7508, 0.4438, 0.7875], ["Al", 0.7709, 0.1343, 0.7563], ["Al", 0.8071, 0.3045, 0.6508], ["O", 0.5387, 0.0686, 0.5348], ["O", 0.9039, 0.4253, 0.8751], ["O", 0.7634, 0.9715, 0.2736], ["Hf", 0.565, 0.8599, 0.8285], ["O", 0.1208, 0.854, 0.3714], ["O", 0.5716, 0.0514, 0.4187], ["Hf", 0.3249, 0.3142, 0.5481], ["O", 0.5323, 0.7919, 0.5711], ["O", 0.7457, 0.2752, 0.4626], ["O", 0.5787, 0.9682, 0.753], ["O", 0.9349, 0.9627, 0.63], ["Al", 0.9362, 0.0601, 0.4704], ["Hf", 0.3589, 0.7633, 0.6182], ["Al", 0.6467, 0.4787, 0.6299], ["O", 0.6662, 0.3126, 0.6237], ["Al", 0.2188, 0.9933, 0.7082], ["Al", 0.5104, 0.867, 0.4126], ["Al", 0.2345, 0.1114, 0.4405], ["O", 0.4563, 0.7433, 0.6821], ["O", 0.5923, 0.551, 0.4064], ["O", 0.0216, 0.823, 0.5454], ["Hf", 0.6011, 0.5327, 0.4804], ["O", 0.6858, 0.1644, 0.8115], ["Hf", 0.515, 0.1549, 0.4688], ["Al", 0.866, 0.9038, 0.2906], ["O", 0.066, 0.8494, 0.6776], ["O", 0.7552, 0.0143, 0.4742], ["O", 0.647, 0.4807, 0.702], ["Hf", 0.7267, 0.798, 0.5935], ["Hf", 0.5785, 0.6523, 0.7074], ["O", 0.3684, 0.1381, 0.3949], ["Hf", 0.0784, 0.2255, 0.7606], ["O", 0.8576, 0.7436, 0.4254], ["O", 0.7429, 0.7369, 0.5206], ["Hf", 0.9155, 0.4604, 0.4869], ["O", 0.071, 0.6215, 0.3329], ["O", 0.2883, 0.1181, 0.5685], ["O", 0.4834, 0.3602, 0.5971], ["Al", 0.9205, 0.454, 0.347], ["Hf", 0.1517, 0.683, 0.4059], ["O", 0.2369, 0.6002, 0.7761], ["O", 0.4964, 0.976, 0.6381], ["O", 0.5285, 0.0311, 0.3067], ["O", 0.0203, 0.6386, 0.7602], ["O", 0.2449, 0.8536, 0.5878], ["O", 0.361, 0.1157, 0.6728], ["O", 0.1915, 0.3327, 0.8196], ["Hf", 0.1514, 0.3772, 0.4367], ["O", 0.2403, 0.2657, 0.4672], ["Al", 0.3763, 0.6513, 0.5067], ["O", 0.422, 0.4661, 0.7409], ["O", 0.0348, 0.6755, 0.4661], ["Hf", 0.9179, 0.9123, 0.7069], ["O", 0.9739, 0.0104, 0.3435], ["Al", 0.6636, 0.9971, 0.3206], ["O", 0.1107, 0.7052, 0.8726], ["Al", 0.9013, 0.7244, 0.4932], ["O", 0.2887, 0.0114, 0.4805], ["O", 0.0421, 0.3801, 0.5061], ["Hf", 0.3702, 0.5134, 0.8125], ["O", 0.7192, 0.9377, 0.8771], ["Al", 0.9807, 0.885, 0.3862], ["O", 0.5542, 0.7119, 0.7834], ["O", 0.782, 0.5358, 0.4993], ["Hf", 0.9943, 0.2056, 0.3285], ["O", 0.2401, 0.9213, 0.2781], ["O", 0.9303, 0.3157, 0.771], ["O", 0.0559, 0.1855, 0.2574], ["Al", 0.8181, 0.3436, 0.8179], ["O", 0.7605, 0.0075, 0.5768], ["Hf", 0.4675, 0.1441, 0.6104], ["O", 0.3469, 0.83, 0.3842], ["Hf", 0.026, 0.7044, 0.6125], ["O", 0.9406, 0.3101, 0.6109], ["O", 0.9612, 0.1956, 0.4268], ["O", 0.1596, 0.635, 0.6543], ["O", 0.7141, 0.867, 0.6811], ["Al", 0.5996, 0.944, 0.6835], ["Al", 0.7531, 0.6154, 0.3747], ["Al", 0.2035, 0.947, 0.5414], ["O", 0.786, 0.4831, 0.3596], ["O", 0.8785, 0.0518, 0.7567], ["O", 0.6193, 0.8621, 0.3665], ["Al", 0.619, 0.9532, 0.5274], ["O", 0.0478, 0.0025, 0.4401], ["O", 0.8193, 0.6383, 0.6161], ["O", 0.4262, 0.5206, 0.5126], ["O", 0.408, 0.9029, 0.8336], ["Hf", 0.3604, 0.9937, 0.3414], ["O", 0.1672, 0.3495, 0.3614], ["O", 0.7945, 0.1545, 0.3553], ["O", 0.806, 0.7175, 0.7344], ["O", 0.1167, 0.0684, 0.7346], ["Hf", 0.1987, 0.7469, 0.804], ["Al", 0.0944, 0.4477, 0.572], ["Al", 0.7678, 0.145, 0.4255], ["O", 0.4942, 0.4462, 0.8368], ["O", 0.9765, 0.8869, 0.2433], ["O", 0.4899, 0.8182, 0.479], ["O", 0.4504, 0.182, 0.78], ["Hf", 0.084, 0.5075, 0.7179], ["O", 0.7444, 0.1456, 0.6876], ["O", 0.5009, 0.322, 0.492], ["O", 0.8538, 0.751, 0.325], ["Hf", 0.5421, 0.3792, 0.7733], ["O", 0.2632, 0.6083, 0.5615], ["O", 0.5883, 0.6167, 0.63], ["H", 0.0414, 0.974, 0.2261], ["H", 0.0101, 0.1924, 0.2263], ["H", 0.997, 0.4241, 0.2672], ["H", 0.972, 0.6278, 0.1991], ["H", 0.0286, 0.6124, 0.8788], ["H", 0.3875, 0.6745, 0.9043], ["H", 0.7665, 0.9156, 0.9038], ["H", 0.9381, 0.3806, 0.8984]]}, "definitions": "The barrier for holes is the channel's valence edge less the insulator's, and that for electrons is the insulator's conduction edge less the channel's. By our own rule, the glass's valence edge passes over one filled level for every 20 anions, which in oxides usually puts it 0.2 to 0.7 eV under the highest, and with nitrogen can put it further. Its conduction edge passes over up to as many empty levels that are spread over fewer than ten atoms.", "run_times": ["r²SCAN and HSE06 on the channel in our DFT code, 2 runs (3 to 12 atoms): 8 to 30 s each on 16 vCPUs (AMD EPYC, Intel Xeon).", "melt, quench and vibrations of the glass with PET-MAD, 6 runs (110 atoms): 1,183 to 3,055 s each on 4 vCPUs (AMD EPYC, Intel Xeon).", "r²SCAN relaxation of the glass in our DFT code, 6 runs (110 atoms): 103 to 421 s each on 16 vCPUs (AMD EPYC, Intel Xeon).", "levels of the glass in our DFT code, once with HSE06 and twice with dielectric-dependent PBE0, 6 runs (110 atoms): 289 to 497 s each on 16 vCPUs (AMD EPYC).", "melt and quench of the film with PET-MAD, 16 runs (133 atoms): 1,150 to 2,644 s each on 4 vCPUs (AMD EPYC, Intel Xeon).", "relaxation of the sheet on the film with PET-MAD and D3, 16 runs (169 atoms): 269 to 745 s each on 4 vCPUs (AMD EPYC, Intel Xeon).", "r²SCAN+rVV10 relaxation of the stack in our DFT code, 16 runs (169 atoms): 70 to 185 s each on 16 vCPUs (AMD EPYC, Intel Xeon)."]}